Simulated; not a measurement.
{"material": "NiGa on BAs(110)", "family": "semiconductors under one contact", "design": {"semiconductor": "BAs", "face": "(110)", "contact": "NiGa"}, "name": "NiGa on BAs(110)", "semiconductor": "BAs", "semiconductor_face": "(110)", "contact": "NiGa", "contact_structure": "CsCl type", "contact_space_group": "Pm-3m", "spin": "none, so any magnetic order is left out", "terminating_element": null, "segregated_element": null, "method": "Periodic cells of alternating semiconductor and contact, each with two interfaces and its own orientation of the contact, which takes the strain. The learned potential PET-MAD chose each cell's endings and arrangement. Our DFT code then relaxed all but the semiconductor's middle in r²SCAN (PAW, 480 eV). A barrier joins r²SCAN's Fermi level to the bulk's HSE06 band edges through the electrostatic potential in that middle, with spin–orbit coupling in the valence edge. It and the interface energy are means of the cell's two interfaces. The interface energy is against the bulk semiconductor and the strained contact, whose strain energy is the learned potential's, at the chemical potentials given, which are in the middle of any range that is left free, and against the pure element for any added atoms. That with no reservoir has each cell at the potentials that favour it least, of those that the two crystals allow. A relaxation has settled once its forces are under 0.12 eV/Å and the next step promises under 0.03 eV, or once they are under 0.35 eV/Å and two steps have gained under 0.03 eV.", "check_against_measurements": {"summary": "The calculated electron barriers were compared with 84 published values, for cleanly laid metals and a few silicides on 16 semiconductors, and their difference between two semiconductors under one contact was 0.42 eV off (root mean square), or 0.38 eV without two partly finished cases. Diamond, SiC, GaN and ZnO were then set aside, as their barriers had been 0.6 to 1.2 eV off in separate checks of changing the contact, and on the other eleven it was 0.30 eV off, against 0.58 eV for predicting none, with barriers that were 0.16 eV too low on average, and nearly 0.4 eV on ZnS, ZnTe and CdTe. The difference between two contacts on one III–V crystal was worse than predicting none, and so was that between two nitrides or other such compounds on Si or Ge. On Ge, counting a later comparison, six of the seven contacts that were calculated under 0.35 eV measure 0.49 to 0.60. The ordered alloys, InAs, GaSb, AlSb, AlP, BP, BAs, BeTe, CdSe, the polar faces of CdS, compound contacts on any of these but Si and Ge, hole barriers, interface energies and the effect of changing the face are unchecked.", "properties": {"electron barrier": {"bar": "missed, with an error in a change of 0.42 eV, against a bar of 0.40 and 1.50 for predicting no change, once two partly finished cases are counted", "least_change_taken_as_resolved": "0.45 eV"}}, "failed": {"a barrier's change between two contacts on one III–V crystal": "an error in a change of 0.22 eV, against a bar of 0.40 and 0.17 for predicting no change", "a barrier's change between two nitrides or other such compounds on Si or Ge": "an error in a change of 0.36 eV, against a bar of 0.40 and 0.26 for predicting no change"}}, "notes": ["arsenic's chemical potential is against its layers as r²SCAN relaxed them, which lie much further apart than in grey arsenic", "every interface is clean and at 0 K; the search lets the outer 3 to 4 Å of each crystal mix, which for a reactive metal can take up most or all of the contact, as that may be only 11 Å thick", "the search is short and can miss the lowest arrangement, and the barriers have no image lowering or band bending", "the k-mesh is shifted to leave out the zone's centre, so states at a band's very edge aren't sampled; a negative barrier means that the Fermi level lies in the band, and its size is rough", "VASP supplied the band edges' small steps from the k-mesh to the true extrema, and the spin–orbit shift"], "caution": "Some of these results are doubtful; see the notes after them.", "electron_barrier_eV": 1.55, "hole_barrier_eV": 0.22, "hse06_band_gap_eV": 1.76, "interface_energy_J_per_m2": 1.19, "interface_energy_with_no_reservoir_J_per_m2": 1.51, "values_are": "means over the cells", "cells_without_a_result": 0, "barrier_standard_error_eV": 0.08, "barrier_standard_error_is": "from the 0.14 eV by which such a contact's cells usually scatter", "chemical_potentials_against_the_elements_eV": {"B": -0.1, "As": -0.1, "Ni": -0.36, "Ga": -0.36}, "cells": [{"contact_face": "(100)", "contact_strains_percent": [1.8, -4.0], "area_angstrom2": 48.6, "formula": "As33B33Ga30Ni24", "electron_barrier_eV": 1.55, "hole_barrier_eV": 0.21, "interface_energy_J_per_m2": 1.21, "k_mesh": [4, 4, 1], "largest_force_eV_per_angstrom": 0.042, "relaxation_settled": true, "thickest_mixed_layer_angstrom": 0.0, "contact_atoms": 54, "contact_atoms_over_3.6_angstrom_from_the_semiconductors": 42, "structure_from_the_learned_potential": {"lattice_angstrom": [[3.384, 4.786, 0.0], [-6.769, 4.786, 0.0], [-3.391, 0.001, 32.959]], "species": ["Ga", "Ga", "Ga", "Ga", "Ga", "Ga", "Ni", "Ni", "Ni", "Ni", "Ni", "Ni", "Ga", "Ga", "Ga", "Ga", "Ga", "Ga", "B", "B", "B", "As", "As", "As", "As", "As", "B", "As", "B", "B", "B", "As", "B", "As", "B", "As", "B", "As", "B", "As", "B", "As", "B", "As", "B", "As", "B", "As", "B", "As", "B", "As", "B", "As", "B", "As", "B", "As", "B", "As", "B", "As", "B", "As", "B", "As", "B", "As", "B", "As", "B", "As", "B", "B", "As", "B", "As", "As", "As", "As", "As", "B", "B", "B", "Ga", "Ga", "Ga", "Ga", "Ga", "Ga", "Ni", "Ni", "Ni", "Ni", "Ni", "Ni", "Ga", "Ga", "Ga", "Ga", "Ga", "Ga", "Ni", "Ni", "Ni", "Ni", "Ni", "Ni", "Ga", "Ga", "Ga", "Ga", "Ga", "Ga", "Ni", "Ni", "Ni", "Ni", "Ni", "Ni"], "cartesian_positions_angstrom": [[-2.269, 5.841, -13.576], [-1.694, 1.844, -13.566], [-6.242, 5.033, -13.565], [-3.931, 3.445, -13.558], [-4.524, 7.41, -13.547], [-0.022, 4.226, -13.545], [-2.501, 7.88, -12.124], [-0.259, 6.256, -12.122], [-4.28, 5.388, -12.115], [1.902, 4.593, -12.088], [0.255, 2.19, -12.067], [-1.958, 3.905, -12.062], [-2.2, 5.996, -10.76], [-1.735, 1.906, -10.704], [-4.602, 7.283, -10.618], [-6.372, 4.819, -10.564], [0.001, 4.167, -10.516], [-3.81, 3.664, -10.413], [0.013, 4.748, -8.459], [0.062, 0.152, -8.456], [-3.463, 4.666, -8.439], [-1.732, 5.839, -8.393], [1.677, 5.985, -8.389], [-4.98, 6.086, -8.386], [-3.341, 8.428, -6.824], [0.008, 3.581, -6.783], [-1.724, 7.149, -6.766], [-3.424, 3.538, -6.758], [-1.699, 2.412, -6.74], [1.736, 2.462, -6.72], [-3.399, 4.768, -5.078], [-1.709, 5.964, -5.074], [0.02, 0.019, -5.089], [-5.058, 6.004, -5.07], [-0.0, 4.784, -5.086], [-1.689, 1.196, -5.072], [-1.692, 7.18, -3.384], [-3.384, 3.59, -3.384], [-5.077, 7.18, -3.384], [-3.384, 8.376, -3.384], [-1.692, 2.393, -3.384], [0.0, 3.59, -3.384], [-3.384, 4.786, -1.692], [-1.692, 5.983, -1.692], [-6.769, 4.786, -1.692], [-5.077, 5.983, -1.692], [0.0, 4.786, -1.692], [-1.692, 1.197, -1.692], [-1.692, 7.18, 0.0], [-3.384, 3.59, 0.0], [1.692, 2.393, 0.0], [-3.384, 8.376, 0.0], [-1.692, 2.393, 0.0], [0.0, 3.59, 0.0], [-3.384, 4.786, 1.692], [-1.692, 5.983, 1.692], [0.0, 0.0, 1.692], [-5.077, 5.983, 1.692], [0.0, 4.786, 1.692], [1.692, 5.983, 1.692], [-1.692, 7.18, 3.384], [-3.384, 3.59, 3.384], [-5.077, 7.18, 3.384], [-3.384, 8.376, 3.384], [-1.692, 2.393, 3.384], [0.0, 3.59, 3.384], [-3.388, 4.783, 5.085], [-1.692, 5.981, 5.072], [-0.018, -0.021, 5.078], [-5.097, 5.962, 5.074], [0.017, 4.803, 5.089], [-1.676, 1.215, 5.07], [-1.655, 2.46, 6.72], [-1.706, 7.195, 6.741], [-3.431, 8.321, 6.757], [1.653, 2.359, 6.768], [-3.383, 3.578, 6.782], [0.037, 3.64, 6.822], [-1.602, 1.299, 8.387], [-1.715, 5.98, 8.39], [-5.126, 5.833, 8.392], [3.296, 4.662, 8.437], [0.055, 4.936, 8.455], [-3.381, 4.746, 8.457], [-3.813, 8.445, 10.41], [-3.392, 4.158, 10.511], [0.39, 4.81, 10.562], [-1.224, 2.492, 10.619], [-1.741, 6.686, 10.707], [-5.591, 5.993, 10.762], [0.249, 6.973, 12.067], [-5.351, 3.901, 12.061], [-1.492, 4.589, 12.085], [2.479, 5.382, 12.112], [-3.651, 6.255, 12.121], [0.877, 3.09, 12.124], [-3.414, 4.225, 13.541], [-1.146, 2.62, 13.543], [-3.938, 8.229, 13.556], [0.52, 5.031, 13.562], [-1.701, 6.628, 13.562], [-5.661, 5.839, 13.573], [-3.124, 2.238, 15.011], [-0.869, 0.641, 15.017], [-5.364, 3.842, 15.018], [-1.444, 4.611, 15.006], [0.829, 3.042, 15.012], [-3.675, 6.235, 15.012], [-3.401, 4.237, 16.478], [-1.148, 2.634, 16.477], [-5.654, 5.838, 16.477], [-1.708, 6.621, 16.477], [0.535, 5.028, 16.477], [-3.963, 8.226, 16.478], [-3.124, 2.24, 17.944], [-0.869, 0.644, 17.939], [-5.365, 3.843, 17.938], [-1.444, 4.614, 17.949], [0.828, 3.044, 17.943], [-3.675, 6.237, 17.944]]}, "structure_relaxed_in_r2scan": {"lattice_angstrom": [[3.384, 4.786, 0.0], [-6.769, 4.786, 0.0], [-3.389, -0.006, 32.882]], "species": ["Ga", "Ga", "Ga", "Ga", "Ga", "Ga", "Ni", "Ni", "Ni", "Ni", "Ni", "Ni", "Ga", "Ga", "Ga", "Ga", "Ga", "Ga", "B", "B", "B", "As", "As", "As", "As", "As", "B", "As", "B", "B", "B", "As", "B", "As", "B", "As", "B", "As", "B", "As", "B", "As", "B", "As", "B", "As", "B", "As", "B", "As", "B", "As", "B", "As", "B", "As", "B", "As", "B", "As", "B", "As", "B", "As", "B", "As", "B", "As", "B", "As", "B", "As", "B", "B", "As", "B", "As", "As", "As", "As", "As", "B", "B", "B", "Ga", "Ga", "Ga", "Ga", "Ga", "Ga", "Ni", "Ni", "Ni", "Ni", "Ni", "Ni", "Ga", "Ga", "Ga", "Ga", "Ga", "Ga", "Ni", "Ni", "Ni", "Ni", "Ni", "Ni", "Ga", "Ga", "Ga", "Ga", "Ga", "Ga", "Ni", "Ni", "Ni", "Ni", "Ni", "Ni"], "cartesian_positions_angstrom": [[-2.27, 5.835, -13.559], [-1.69, 1.843, -13.546], [-6.249, 5.044, -13.555], [-3.929, 3.44, -13.537], [-4.525, 7.415, -13.522], [-0.029, 4.228, -13.522], [-2.499, 7.885, -12.152], [-0.248, 6.26, -12.12], [-4.293, 5.384, -12.11], [1.882, 4.592, -12.085], [0.261, 2.156, -12.065], [-1.963, 3.926, -12.066], [-2.196, 6.029, -10.769], [-1.733, 1.933, -10.701], [-4.614, 7.288, -10.604], [-6.397, 4.767, -10.561], [-0.004, 4.133, -10.506], [-3.788, 3.665, -10.394], [0.012, 4.75, -8.458], [0.058, 0.151, -8.451], [-3.469, 4.676, -8.425], [-1.732, 5.836, -8.398], [1.68, 5.984, -8.392], [-4.99, 6.08, -8.375], [-3.344, 8.424, -6.807], [0.008, 3.579, -6.773], [-1.726, 7.152, -6.764], [-3.423, 3.536, -6.745], [-1.7, 2.412, -6.736], [1.734, 2.465, -6.712], [-3.4, 4.77, -5.072], [-1.708, 5.964, -5.075], [0.02, 0.018, -5.086], [-5.059, 6.001, -5.066], [-0.002, 4.785, -5.083], [-1.689, 1.193, -5.072], [-1.692, 7.18, -3.384], [-3.384, 3.59, -3.384], [-5.077, 7.18, -3.384], [-3.384, 8.376, -3.384], [-1.692, 2.393, -3.384], [0.0, 3.59, -3.384], [-3.384, 4.786, -1.692], [-1.692, 5.983, -1.692], [-6.769, 4.786, -1.692], [-5.077, 5.983, -1.692], [0.0, 4.786, -1.692], [-1.692, 1.197, -1.692], [-1.692, 7.18, 0.0], [-3.384, 3.59, 0.0], [1.692, 2.393, 0.0], [-3.384, 8.376, 0.0], [-1.692, 2.393, 0.0], [0.0, 3.59, 0.0], [-3.384, 4.786, 1.692], [-1.692, 5.983, 1.692], [0.0, 0.0, 1.692], [-5.077, 5.983, 1.692], [0.0, 4.786, 1.692], [1.692, 5.983, 1.692], [-1.692, 7.18, 3.384], [-3.384, 3.59, 3.384], [-5.077, 7.18, 3.384], [-3.384, 8.376, 3.384], [-1.692, 2.393, 3.384], [0.0, 3.59, 3.384], [-3.389, 4.783, 5.086], [-1.691, 5.979, 5.074], [-0.018, -0.018, 5.074], [-5.094, 5.963, 5.076], [0.018, 4.803, 5.088], [-1.676, 1.214, 5.068], [-1.653, 2.462, 6.716], [-1.702, 7.195, 6.741], [-3.425, 8.321, 6.749], [1.656, 2.362, 6.768], [-3.379, 3.577, 6.777], [0.038, 3.635, 6.811], [-1.609, 1.291, 8.382], [-1.706, 5.983, 8.399], [-5.119, 5.835, 8.405], [3.298, 4.674, 8.43], [0.055, 4.934, 8.457], [-3.375, 4.747, 8.464], [-3.79, 8.45, 10.401], [-3.391, 4.129, 10.514], [0.368, 4.762, 10.569], [-1.233, 2.496, 10.615], [-1.736, 6.714, 10.711], [-5.583, 6.026, 10.779], [0.257, 6.938, 12.077], [-5.352, 3.923, 12.075], [-1.507, 4.588, 12.096], [2.472, 5.378, 12.121], [-3.637, 6.257, 12.132], [0.882, 3.095, 12.163], [-3.418, 4.222, 13.536], [-1.145, 2.623, 13.537], [-3.933, 8.222, 13.552], [0.515, 5.04, 13.57], [-1.694, 6.624, 13.561], [-5.659, 5.83, 13.574], [-3.112, 2.255, 14.982], [-0.866, 0.637, 14.983], [-5.371, 3.824, 14.993], [-1.447, 4.602, 14.989], [0.83, 3.042, 14.978], [-3.673, 6.234, 14.99], [-3.408, 4.233, 16.451], [-1.138, 2.623, 16.45], [-5.658, 5.833, 16.45], [-1.698, 6.614, 16.45], [0.538, 5.032, 16.451], [-3.966, 8.224, 16.45], [-3.112, 2.254, 17.919], [-0.866, 0.636, 17.918], [-5.372, 3.823, 17.908], [-1.447, 4.602, 17.912], [0.831, 3.042, 17.923], [-3.673, 6.234, 17.91]]}}, {"contact_face": "(110)", "contact_strains_percent": [1.8, 1.8], "area_angstrom2": 48.6, "formula": "As36B33Ga28Ni25", "electron_barrier_eV": 1.53, "hole_barrier_eV": 0.23, "interface_energy_J_per_m2": 1.24, "rough_electron_barriers_at_the_semiconductors_upper_and_lower_faces_from_the_field_in_its_middle_eV": [1.6, 1.46], "k_mesh": [4, 4, 1], "largest_force_eV_per_angstrom": 0.054, "relaxation_settled": true, "thickest_mixed_layer_angstrom": 0.3, "contact_atoms": 53, "contact_atoms_over_3.6_angstrom_from_the_semiconductors": 40, "structure_from_the_learned_potential": {"lattice_angstrom": [[3.384, 4.786, 0.0], [-6.769, 4.786, 0.0], [3.878, -0.836, 34.446]], "species": ["Ga", "Ga", "Ga", "Ni", "Ni", "Ni", "Ga", "Ni", "Ni", "Ga", "Ni", "Ga", "Ga", "Ga", "As", "As", "As", "Ni", "As", "B", "B", "B", "As", "As", "As", "B", "As", "As", "B", "B", "B", "As", "B", "As", "B", "As", "B", "As", "B", "As", "B", "As", "B", "As", "B", "As", "B", "As", "B", "As", "B", "As", "B", "As", "B", "As", "B", "As", "B", "As", "B", "As", "B", "As", "B", "As", "B", "As", "B", "As", "B", "As", "B", "B", "As", "B", "As", "As", "As", "B", "As", "As", "B", "B", "Ga", "Ga", "Ga", "Ga", "Ni", "Ni", "Ni", "Ni", "Ni", "Ni", "Ga", "Ga", "Ga", "Ga", "Ni", "Ga", "Ni", "Ga", "Ni", "Ga", "Ni", "Ga", "Ni", "Ga", "Ni", "Ga", "Ni", "Ga", "Ni", "Ga", "Ni", "Ga", "Ni", "Ga", "Ni", "Ga", "Ni", "Ga"], "cartesian_positions_angstrom": [[0.427, 1.577, -14.008], [-3.032, 3.854, -13.946], [2.098, 3.736, -13.892], [-3.75, 6.227, -14.056], [-0.504, 4.002, -14.042], [1.251, 6.142, -14.001], [-1.302, 6.444, -13.787], [-5.563, 4.021, -13.973], [2.816, 5.161, -12.16], [-1.345, 2.62, -12.14], [-2.028, 5.028, -12.016], [-4.658, 5.386, -11.994], [0.393, 4.948, -11.827], [-1.611, 6.962, -10.658], [-3.424, 8.653, -10.342], [1.358, 2.442, -10.34], [-3.17, 3.877, -10.292], [-0.683, 3.468, -10.08], [-1.664, 1.303, -8.56], [0.001, 4.803, -8.503], [3.344, 4.797, -8.461], [-3.352, 4.818, -8.442], [-1.663, 5.988, -8.4], [-5.087, 5.912, -8.339], [0.012, 3.603, -6.808], [-1.683, 2.385, -6.787], [-3.398, 8.368, -6.78], [-3.376, 3.582, -6.775], [-1.689, 7.2, -6.746], [1.682, 2.396, -6.733], [-3.378, 4.788, -5.08], [-1.687, 5.989, -5.071], [-0.006, -0.001, -5.081], [-5.078, 5.977, -5.059], [0.006, 4.789, -5.084], [-1.69, 1.206, -5.087], [-1.692, 7.18, -3.384], [-3.384, 3.59, -3.384], [-5.077, 7.18, -3.384], [-3.384, 8.376, -3.384], [-1.692, 2.393, -3.384], [0.0, 3.59, -3.384], [-3.384, 4.786, -1.692], [-1.692, 5.983, -1.692], [-6.769, 4.786, -1.692], [-5.077, 5.983, -1.692], [0.0, 4.786, -1.692], [-1.692, 1.197, -1.692], [-1.692, 7.18, 0.0], [-3.384, 3.59, 0.0], [1.692, 2.393, 0.0], [-3.384, 8.376, 0.0], [-1.692, 2.393, 0.0], [0.0, 3.59, 0.0], [-3.384, 4.786, 1.692], [-1.692, 5.983, 1.692], [0.0, 0.0, 1.692], [-5.077, 5.983, 1.692], [0.0, 4.786, 1.692], [1.692, 5.983, 1.692], [-1.692, 7.18, 3.384], [-3.384, 3.59, 3.384], [-5.077, 7.18, 3.384], [-3.384, 8.376, 3.384], [-1.692, 2.393, 3.384], [0.0, 3.59, 3.384], [-3.381, 4.774, 5.096], [-1.699, 5.985, 5.08], [0.01, 0.018, 5.076], [-5.061, 5.994, 5.065], [-0.019, 4.774, 5.076], [-1.707, 1.18, 5.07], [1.71, 2.467, 6.702], [-1.697, 7.207, 6.751], [-0.036, 3.547, 6.758], [-1.716, 2.342, 6.775], [-3.36, 8.422, 6.793], [-3.383, 3.564, 6.817], [-5.04, 6.06, 8.334], [-0.059, 4.712, 8.401], [-1.711, 5.982, 8.417], [1.662, 5.868, 8.443], [-3.395, 4.782, 8.473], [-6.703, 4.852, 8.49], [-2.53, 8.874, 10.296], [-0.695, 4.203, 10.376], [-2.602, 2.084, 10.45], [-4.231, 6.638, 10.548], [-3.372, 4.317, 10.55], [-1.692, 6.647, 10.653], [0.07, 5.467, 12.39], [-1.578, 3.089, 12.411], [-5.159, 5.399, 12.409], [-3.373, 7.916, 12.422], [-0.839, 0.694, 12.324], [0.89, 3.062, 12.366], [-4.198, 3.088, 12.515], [-2.519, 5.439, 12.519], [1.721, 4.261, 14.415], [-2.494, 1.868, 14.429], [-1.67, 6.654, 14.487], [-5.916, 4.27, 14.466], [0.025, 1.88, 14.423], [-0.793, 4.272, 14.447], [-3.356, 4.266, 14.492], [-4.224, 6.655, 14.415], [-3.387, 7.844, 16.448], [-0.812, 0.681, 16.443], [0.043, 5.463, 16.464], [-4.209, 3.067, 16.466], [-5.034, 5.476, 16.448], [0.862, 3.061, 16.45], [-1.677, 3.067, 16.45], [-2.506, 5.462, 16.475], [-1.672, 6.683, 18.448], [-5.9, 4.264, 18.43], [1.72, 4.272, 18.441], [-2.486, 1.891, 18.481], [-3.371, 4.254, 18.457], [-4.214, 6.65, 18.475], [0.034, 1.836, 18.505], [-0.817, 4.258, 18.443]]}, "structure_relaxed_in_r2scan": {"lattice_angstrom": [[3.384, 4.786, 0.0], [-6.769, 4.786, 0.0], [3.938, -0.86, 34.399]], "species": ["Ga", "Ga", "Ga", "Ni", "Ni", "Ni", "Ga", "Ni", "Ni", "Ga", "Ni", "Ga", "Ga", "Ga", "As", "As", "As", "Ni", "As", "B", "B", "B", "As", "As", "As", "B", "As", "As", "B", "B", "B", "As", "B", "As", "B", "As", "B", "As", "B", "As", "B", "As", "B", "As", "B", "As", "B", "As", "B", "As", "B", "As", "B", "As", "B", "As", "B", "As", "B", "As", "B", "As", "B", "As", "B", "As", "B", "As", "B", "As", "B", "As", "B", "B", "As", "B", "As", "As", "As", "B", "As", "As", "B", "B", "Ga", "Ga", "Ga", "Ga", "Ni", "Ni", "Ni", "Ni", "Ni", "Ni", "Ga", "Ga", "Ga", "Ga", "Ni", "Ga", "Ni", "Ga", "Ni", "Ga", "Ni", "Ga", "Ni", "Ga", "Ni", "Ga", "Ni", "Ga", "Ni", "Ga", "Ni", "Ga", "Ni", "Ga", "Ni", "Ga", "Ni", "Ga"], "cartesian_positions_angstrom": [[0.382, 1.595, -14.014], [-3.047, 3.862, -13.921], [2.069, 3.733, -13.86], [-3.798, 6.232, -14.083], [-0.514, 4.044, -14.03], [1.214, 6.123, -13.998], [-1.352, 6.471, -13.73], [-5.584, 4.061, -13.967], [2.8, 5.186, -12.147], [-1.353, 2.636, -12.175], [-2.028, 4.992, -11.986], [-4.65, 5.408, -12.001], [0.38, 4.974, -11.812], [-1.598, 6.933, -10.651], [-3.41, 8.636, -10.351], [1.382, 2.427, -10.351], [-3.152, 3.838, -10.269], [-0.675, 3.392, -10.053], [-1.662, 1.286, -8.532], [0.008, 4.796, -8.512], [3.358, 4.787, -8.461], [-3.341, 4.811, -8.43], [-1.656, 5.982, -8.396], [-5.08, 5.902, -8.343], [0.021, 3.596, -6.799], [-1.68, 2.396, -6.772], [-3.392, 8.363, -6.776], [-3.367, 3.583, -6.762], [-1.683, 7.197, -6.739], [1.687, 2.392, -6.732], [-3.377, 4.787, -5.075], [-1.686, 5.987, -5.068], [-0.006, -0.004, -5.083], [-5.075, 5.974, -5.061], [0.007, 4.791, -5.084], [-1.686, 1.202, -5.082], [-1.692, 7.18, -3.384], [-3.384, 3.59, -3.384], [-5.077, 7.18, -3.384], [-3.384, 8.376, -3.384], [-1.692, 2.393, -3.384], [0.0, 3.59, -3.384], [-3.384, 4.786, -1.692], [-1.692, 5.983, -1.692], [-6.769, 4.786, -1.692], [-5.077, 5.983, -1.692], [0.0, 4.786, -1.692], [-1.692, 1.197, -1.692], [-1.692, 7.18, 0.0], [-3.384, 3.59, 0.0], [1.692, 2.393, 0.0], [-3.384, 8.376, 0.0], [-1.692, 2.393, 0.0], [0.0, 3.59, 0.0], [-3.384, 4.786, 1.692], [-1.692, 5.983, 1.692], [0.0, 0.0, 1.692], [-5.077, 5.983, 1.692], [0.0, 4.786, 1.692], [1.692, 5.983, 1.692], [-1.692, 7.18, 3.384], [-3.384, 3.59, 3.384], [-5.077, 7.18, 3.384], [-3.384, 8.376, 3.384], [-1.692, 2.393, 3.384], [0.0, 3.59, 3.384], [-3.385, 4.775, 5.093], [-1.699, 5.98, 5.084], [0.009, 0.019, 5.073], [-5.061, 5.994, 5.068], [-0.018, 4.77, 5.077], [-1.705, 1.178, 5.072], [1.718, 2.467, 6.702], [-1.706, 7.209, 6.752], [-0.034, 3.538, 6.752], [-1.716, 2.337, 6.767], [-3.36, 8.435, 6.785], [-3.386, 3.553, 6.799], [-5.028, 6.059, 8.354], [-0.062, 4.704, 8.409], [-1.723, 5.954, 8.416], [1.648, 5.876, 8.449], [-3.402, 4.781, 8.449], [-6.708, 4.864, 8.495], [-2.6, 8.893, 10.314], [-0.659, 4.175, 10.375], [-2.581, 2.101, 10.458], [-4.258, 6.697, 10.564], [-3.388, 4.336, 10.538], [-1.7, 6.682, 10.629], [0.045, 5.492, 12.372], [-1.58, 3.129, 12.399], [-5.171, 5.39, 12.396], [-3.359, 7.932, 12.448], [-0.86, 0.712, 12.323], [0.895, 3.074, 12.352], [-4.2, 3.095, 12.511], [-2.53, 5.464, 12.504], [1.728, 4.26, 14.397], [-2.493, 1.876, 14.411], [-1.666, 6.659, 14.464], [-5.906, 4.28, 14.477], [0.024, 1.889, 14.387], [-0.785, 4.286, 14.425], [-3.353, 4.266, 14.465], [-4.225, 6.66, 14.408], [-3.381, 7.827, 16.454], [-0.796, 0.682, 16.437], [0.046, 5.458, 16.438], [-4.198, 3.069, 16.448], [-5.004, 5.487, 16.443], [0.87, 3.06, 16.455], [-1.658, 3.077, 16.416], [-2.502, 5.458, 16.459], [-1.677, 6.695, 18.431], [-5.894, 4.272, 18.384], [1.742, 4.286, 18.458], [-2.468, 1.898, 18.438], [-3.373, 4.239, 18.474], [-4.212, 6.656, 18.463], [0.042, 1.817, 18.519], [-0.803, 4.248, 18.402]]}}, {"contact_face": "(100)", "contact_strains_percent": [4.2, -6.1], "area_angstrom2": 64.8, "formula": "As44B44Ga40Ni32", "electron_barrier_eV": 1.56, "hole_barrier_eV": 0.2, "interface_energy_J_per_m2": 1.13, "k_mesh": [6, 2, 1], "largest_force_eV_per_angstrom": 0.101, "relaxation_settled": true, "thickest_mixed_layer_angstrom": 0.0, "contact_atoms": 72, "contact_atoms_over_3.6_angstrom_from_the_semiconductors": 56, "structure_from_the_learned_potential": {"lattice_angstrom": [[3.384, 4.786, 0.0], [-10.154, 4.786, 0.0], [1.684, 2.405, 33.084]], "species": ["Ga", "Ga", "Ga", "Ga", "Ga", "Ga", "Ga", "Ga", "Ni", "Ni", "Ni", "Ni", "Ni", "Ni", "Ni", "Ni", "Ga", "Ga", "Ga", "Ga", "Ga", "Ga", "Ga", "Ga", "B", "B", "B", "B", "As", "As", "As", "As", "As", "As", "B", "As", "B", "As", "B", "B", "B", "As", "B", "As", "B", "As", "B", "As", "B", "As", "B", "As", "B", "As", "B", "As", "B", "As", "B", "As", "B", "As", "B", "As", "B", "As", "B", "As", "B", "As", "B", "As", "B", "As", "B", "As", "B", "As", "B", "As", "B", "As", "B", "As", "B", "As", "B", "As", "B", "As", "B", "As", "B", "As", "B", "As", "B", "B", "As", "B", "As", "B", "As", "As", "As", "As", "As", "As", "B", "B", "B", "B", "Ga", "Ga", "Ga", "Ga", "Ga", "Ga", "Ga", "Ga", "Ni", "Ni", "Ni", "Ni", "Ni", "Ni", "Ni", "Ni", "Ga", "Ga", "Ga", "Ga", "Ga", "Ga", "Ga", "Ga", "Ni", "Ni", "Ni", "Ni", "Ni", "Ni", "Ni", "Ni", "Ga", "Ga", "Ga", "Ga", "Ga", "Ga", "Ga", "Ga", "Ni", "Ni", "Ni", "Ni", "Ni", "Ni", "Ni", "Ni"], "cartesian_positions_angstrom": [[-5.277, 6.311, -13.656], [-1.503, 6.868, -13.614], [-9.12, 5.721, -13.599], [-3.222, 4.463, -13.613], [-6.983, 3.888, -13.597], [0.583, 5.081, -13.572], [-1.074, 2.678, -13.553], [-7.372, 8.098, -13.554], [-7.134, 5.973, -12.221], [-3.413, 6.563, -12.164], [-0.904, 0.577, -12.11], [-1.39, 4.738, -12.112], [0.888, 3.08, -12.09], [-3.023, 2.326, -12.09], [-5.088, 4.235, -12.09], [-5.457, 8.539, -12.037], [-8.992, 5.94, -10.772], [-5.306, 6.483, -10.739], [-1.574, 6.878, -10.701], [-1.159, 2.53, -10.616], [0.436, 4.858, -10.563], [-3.241, 4.327, -10.522], [-6.925, 3.982, -10.498], [-7.235, 8.449, -10.371], [-3.347, 4.825, -8.459], [-6.794, 4.674, -8.454], [0.066, 4.967, -8.456], [3.298, 4.674, -8.423], [-5.114, 5.901, -8.401], [-8.498, 5.823, -8.397], [-1.677, 6.056, -8.395], [-1.586, 1.319, -8.384], [0.048, 3.653, -6.83], [-3.359, 3.62, -6.791], [1.658, 2.362, -6.774], [-6.79, 3.549, -6.768], [-5.105, 7.156, -6.758], [-6.81, 8.316, -6.757], [-5.06, 2.439, -6.729], [-1.644, 2.481, -6.721], [-6.784, 4.774, -5.083], [-5.086, 5.969, -5.069], [-3.375, 4.799, -5.079], [-1.677, 5.994, -5.071], [-0.015, -0.021, -5.078], [-8.483, 5.964, -5.076], [0.026, 4.809, -5.088], [-1.672, 1.223, -5.073], [-5.077, 7.18, -3.384], [-6.769, 3.59, -3.384], [-1.692, 7.18, -3.384], [-3.384, 3.59, -3.384], [-8.461, 7.18, -3.384], [-6.769, 8.376, -3.384], [-1.692, 2.393, -3.384], [0.0, 3.59, -3.384], [-6.769, 4.786, -1.692], [-5.077, 5.983, -1.692], [-3.384, 4.786, -1.692], [-1.692, 5.983, -1.692], [-10.154, 4.786, -1.692], [-8.461, 5.983, -1.692], [0.0, 4.786, -1.692], [-1.692, 1.197, -1.692], [-5.077, 7.18, 0.0], [-6.769, 3.59, 0.0], [-5.077, 2.393, 0.0], [-3.384, 3.59, 0.0], [1.692, 2.393, 0.0], [-6.769, 8.376, 0.0], [-1.692, 2.393, 0.0], [0.0, 3.59, 0.0], [-6.769, 4.786, 1.692], [-5.077, 5.983, 1.692], [-3.384, 4.786, 1.692], [-1.692, 5.983, 1.692], [0.0, 0.0, 1.692], [-8.461, 5.983, 1.692], [0.0, 4.786, 1.692], [-1.692, 1.197, 1.692], [-5.077, 7.18, 3.384], [-6.769, 3.59, 3.384], [-5.077, 2.393, 3.384], [-3.384, 3.59, 3.384], [-8.461, 7.18, 3.384], [-6.769, 8.376, 3.384], [-1.692, 2.393, 3.384], [0.0, 3.59, 3.384], [-6.788, 4.773, 5.083], [-5.09, 5.967, 5.069], [-3.378, 4.798, 5.079], [-1.68, 5.992, 5.07], [-0.019, -0.023, 5.078], [-8.487, 5.963, 5.076], [0.024, 4.807, 5.088], [-1.674, 1.222, 5.073], [-1.65, 2.478, 6.722], [-5.065, 2.434, 6.73], [-6.816, 8.311, 6.756], [-5.11, 7.152, 6.758], [-6.794, 3.544, 6.766], [1.652, 2.357, 6.775], [-3.365, 3.616, 6.789], [0.043, 3.651, 6.828], [-1.593, 1.317, 8.386], [-1.683, 6.051, 8.396], [-8.507, 5.816, 8.396], [-5.122, 5.897, 8.4], [3.288, 4.669, 8.42], [0.06, 4.965, 8.454], [-6.803, 4.67, 8.453], [-3.355, 4.822, 8.457], [-7.238, 8.444, 10.37], [-6.933, 3.97, 10.493], [-3.248, 4.318, 10.516], [0.429, 4.847, 10.56], [-1.166, 2.525, 10.617], [-1.581, 6.873, 10.702], [-5.313, 6.476, 10.741], [-8.999, 5.936, 10.773], [-5.463, 8.537, 12.037], [-5.097, 4.236, 12.086], [-3.03, 2.327, 12.089], [0.882, 3.078, 12.091], [-1.398, 4.737, 12.109], [-0.913, 0.574, 12.107], [-3.42, 6.565, 12.162], [-7.143, 5.975, 12.218], [-7.379, 8.1, 13.552], [-1.081, 2.68, 13.549], [0.575, 5.084, 13.567], [-6.99, 3.892, 13.593], [-3.23, 4.467, 13.608], [-9.127, 5.724, 13.596], [-1.51, 6.871, 13.61], [-5.285, 6.314, 13.653], [-7.225, 6.019, 15.057], [0.828, 3.018, 15.034], [-1.297, 4.746, 15.05], [-3.392, 6.605, 15.083], [-5.521, 8.429, 15.074], [-0.883, 0.6, 15.036], [-2.975, 2.377, 15.05], [-5.105, 4.174, 15.092], [-7.009, 3.917, 16.55], [-9.13, 5.716, 16.542], [-1.078, 2.688, 16.535], [-3.183, 4.479, 16.538], [-5.317, 6.31, 16.531], [-7.437, 8.11, 16.539], [0.614, 5.082, 16.543], [-1.491, 6.872, 16.541], [-7.215, 6.04, 18.006], [0.808, 2.999, 18.044], [-1.283, 4.774, 18.03], [-3.413, 6.572, 17.989], [-5.533, 8.417, 18.026], [-0.866, 0.63, 18.047], [-2.989, 2.358, 18.028], [-5.085, 4.216, 17.998]]}, "structure_relaxed_in_r2scan": {"lattice_angstrom": [[3.384, 4.786, 0.0], [-10.154, 4.786, 0.0], [1.688, 2.409, 33.048]], "species": ["Ga", "Ga", "Ga", "Ga", "Ga", "Ga", "Ga", "Ga", "Ni", "Ni", "Ni", "Ni", "Ni", "Ni", "Ni", "Ni", "Ga", "Ga", "Ga", "Ga", "Ga", "Ga", "Ga", "Ga", "B", "B", "B", "B", "As", "As", "As", "As", "As", "As", "B", "As", "B", "As", "B", "B", "B", "As", "B", "As", "B", "As", "B", "As", "B", "As", "B", "As", "B", "As", "B", "As", "B", "As", "B", "As", "B", "As", "B", "As", "B", "As", "B", "As", "B", "As", "B", "As", "B", "As", "B", "As", "B", "As", "B", "As", "B", "As", "B", "As", "B", "As", "B", "As", "B", "As", "B", "As", "B", "As", "B", "As", "B", "B", "As", "B", "As", "B", "As", "As", "As", "As", "As", "As", "B", "B", "B", "B", "Ga", "Ga", "Ga", "Ga", "Ga", "Ga", "Ga", "Ga", "Ni", "Ni", "Ni", "Ni", "Ni", "Ni", "Ni", "Ni", "Ga", "Ga", "Ga", "Ga", "Ga", "Ga", "Ga", "Ga", "Ni", "Ni", "Ni", "Ni", "Ni", "Ni", "Ni", "Ni", "Ga", "Ga", "Ga", "Ga", "Ga", "Ga", "Ga", "Ga", "Ni", "Ni", "Ni", "Ni", "Ni", "Ni", "Ni", "Ni"], "cartesian_positions_angstrom": [[-5.276, 6.316, -13.664], [-1.512, 6.872, -13.608], [-9.128, 5.721, -13.585], [-3.231, 4.432, -13.616], [-6.98, 3.84, -13.59], [0.567, 5.09, -13.55], [-1.084, 2.68, -13.543], [-7.358, 8.066, -13.515], [-7.109, 5.904, -12.246], [-3.412, 6.486, -12.175], [-0.908, 0.569, -12.108], [-1.412, 4.735, -12.112], [0.861, 3.088, -12.132], [-3.039, 2.296, -12.098], [-5.088, 4.253, -12.086], [-5.448, 8.589, -12.028], [-8.948, 6.005, -10.784], [-5.312, 6.534, -10.749], [-1.593, 6.894, -10.699], [-1.183, 2.506, -10.61], [0.405, 4.79, -10.559], [-3.253, 4.278, -10.507], [-6.917, 3.961, -10.48], [-7.189, 8.509, -10.337], [-3.346, 4.824, -8.459], [-6.793, 4.675, -8.45], [0.067, 4.972, -8.457], [3.294, 4.688, -8.394], [-5.113, 5.903, -8.413], [-8.499, 5.821, -8.402], [-1.674, 6.055, -8.398], [-1.596, 1.32, -8.369], [0.045, 3.653, -6.813], [-3.363, 3.619, -6.78], [1.657, 2.366, -6.768], [-6.787, 3.547, -6.757], [-5.101, 7.156, -6.755], [-6.807, 8.311, -6.74], [-5.061, 2.438, -6.724], [-1.646, 2.49, -6.71], [-6.784, 4.774, -5.082], [-5.086, 5.967, -5.071], [-3.376, 4.797, -5.078], [-1.678, 5.991, -5.072], [-0.016, -0.02, -5.071], [-8.482, 5.964, -5.077], [0.025, 4.81, -5.085], [-1.672, 1.222, -5.069], [-5.077, 7.18, -3.384], [-6.769, 3.59, -3.384], [-1.692, 7.18, -3.384], [-3.384, 3.59, -3.384], [-8.461, 7.18, -3.384], [-6.769, 8.376, -3.384], [-1.692, 2.393, -3.384], [0.0, 3.59, -3.384], [-6.769, 4.786, -1.692], [-5.077, 5.983, -1.692], [-3.384, 4.786, -1.692], [-1.692, 5.983, -1.692], [-10.154, 4.786, -1.692], [-8.461, 5.983, -1.692], [0.0, 4.786, -1.692], [-1.692, 1.197, -1.692], [-5.077, 7.18, 0.0], [-6.769, 3.59, 0.0], [-5.077, 2.393, 0.0], [-3.384, 3.59, 0.0], [1.692, 2.393, 0.0], [-6.769, 8.376, 0.0], [-1.692, 2.393, 0.0], [0.0, 3.59, 0.0], [-6.769, 4.786, 1.692], [-5.077, 5.983, 1.692], [-3.384, 4.786, 1.692], [-1.692, 5.983, 1.692], [0.0, 0.0, 1.692], [-8.461, 5.983, 1.692], [0.0, 4.786, 1.692], [-1.692, 1.197, 1.692], [-5.077, 7.18, 3.384], [-6.769, 3.59, 3.384], [-5.077, 2.393, 3.384], [-3.384, 3.59, 3.384], [-8.461, 7.18, 3.384], [-6.769, 8.376, 3.384], [-1.692, 2.393, 3.384], [0.0, 3.59, 3.384], [-6.785, 4.773, 5.083], [-5.087, 5.967, 5.072], [-3.378, 4.797, 5.079], [-1.679, 5.991, 5.073], [-0.017, -0.02, 5.072], [-8.483, 5.963, 5.077], [0.024, 4.81, 5.086], [-1.673, 1.223, 5.07], [-1.648, 2.489, 6.712], [-5.062, 2.436, 6.726], [-6.808, 8.312, 6.742], [-5.103, 7.155, 6.756], [-6.788, 3.547, 6.759], [1.656, 2.366, 6.77], [-3.365, 3.619, 6.782], [0.044, 3.652, 6.815], [-1.598, 1.32, 8.372], [-1.675, 6.055, 8.401], [-8.501, 5.821, 8.405], [-5.114, 5.904, 8.416], [3.292, 4.688, 8.397], [0.065, 4.971, 8.46], [-6.794, 4.675, 8.453], [-3.347, 4.824, 8.462], [-7.192, 8.509, 10.342], [-6.92, 3.961, 10.483], [-3.256, 4.278, 10.51], [0.401, 4.79, 10.562], [-1.186, 2.506, 10.614], [-1.597, 6.895, 10.703], [-5.316, 6.535, 10.752], [-8.951, 6.007, 10.788], [-5.451, 8.591, 12.033], [-5.09, 4.257, 12.091], [-3.043, 2.299, 12.103], [0.859, 3.09, 12.137], [-1.415, 4.74, 12.117], [-0.911, 0.57, 12.114], [-3.416, 6.492, 12.18], [-7.112, 5.908, 12.251], [-7.361, 8.072, 13.522], [-1.088, 2.687, 13.548], [0.564, 5.095, 13.556], [-6.983, 3.848, 13.597], [-3.235, 4.44, 13.623], [-9.132, 5.727, 13.591], [-1.517, 6.88, 13.615], [-5.28, 6.325, 13.67], [-7.234, 5.99, 15.032], [0.847, 3.035, 14.976], [-1.291, 4.751, 15.039], [-3.385, 6.57, 15.073], [-5.534, 8.452, 15.049], [-0.896, 0.577, 14.996], [-2.96, 2.358, 15.023], [-5.113, 4.184, 15.093], [-7.022, 3.916, 16.538], [-9.14, 5.712, 16.529], [-1.064, 2.684, 16.515], [-3.174, 4.465, 16.528], [-5.33, 6.309, 16.519], [-7.448, 8.105, 16.528], [0.629, 5.077, 16.541], [-1.482, 6.859, 16.528], [-7.227, 6.064, 18.01], [0.795, 2.976, 18.06], [-1.269, 4.757, 18.032], [-3.421, 6.58, 17.964], [-5.542, 8.388, 18.025], [-0.845, 0.649, 18.081], [-2.984, 2.363, 18.017], [-5.076, 4.18, 17.984]]}}], "notes_on_the_results": {"notes": ["in cell 2 the two interfaces together are rich in the semiconductor's anions, as the search could choose among a face's endings and add atoms; a real contact with fewer to draw on could have another barrier", "at hole barriers under 0.23 eV the Fermi level is inside r²SCAN's own valence band, whose holes may hold the barrier up", "the search could add or remove atoms at the chemical potentials given, as if from a reservoir, and the interface energy includes what that gained; had the two crystals been their only source, with pure elements left over, the same cells would give 1.51 J/m², or less if those elements reacted in turn"]}, "run_times": ["structure search with the learned potential PET-MAD, 4 runs (120 to 180 atoms): 594 to 1,185 s each on 16 vCPUs (AMD EPYC, Intel Xeon).", "r²SCAN relaxation in our DFT code, 3 runs (120 to 160 atoms): 75 to 144 s each on 16 vCPUs (AMD EPYC).", "r²SCAN single point in our DFT code (120 atoms): 299 s on 16 vCPUs (AMD EPYC).", "r²SCAN single point in our DFT code, 2 runs (122 to 160 atoms): 180 to 221 s each on 16 vCPUs (AMD EPYC)."]}